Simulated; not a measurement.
{"formula": "Gd3Al5O12", "space_group": "Ia-3d", "property": "dielectric response", "method": {"name": "PBEsol perturbation theory, at 0 K, in its magnetic order and averaged over that order's domains", "program": "dft", "known_error": "In our tests of PBEsol on magnetic insulators, nearly all with a U, the electronic permittivity was typically 17% above the measured one (17 crystals, whose mean errors ran from 5 to 40%), and the static one typically 15% off, mostly too high, and at worst by about 43% (19, many measured at room temperature)."}, "notes": ["The indices and the reflectance, at normal incidence, hold well below the gap and above the vibrations, and the polarisability is by Clausius and Mossotti's relation.", "Tensors have x along a and y in the plane of a and b, and a Born tensor is that of the atom at its site's listed position, with a row for each direction of the field. An element's sites are numbered in the structure's order.", "The listed frequencies are harmonic, at Γ and transverse, with each degenerate set given once. Stability away from Γ wasn't calculated.", "The remaining notes are on the crystal's structure and ground state.", "The gap in r²SCAN is typically 20 to 30% too narrow, by our tests.", "r²SCAN can choose the wrong magnetic order, or give one to a crystal that really has none."], "caution": "The crystal's structure or ground state is in some doubt; see the notes after the results.", "values": {"static_permittivity": 12.4, "electronic_permittivity": 3.87, "ionic_permittivity": 8.58, "refractive_index": 1.97, "principal_refractive_indices": [1.966, 1.966, 1.966], "birefringence": 0.0, "reflectance_below_the_gap": 0.106, "electronic_polarisability_Å3_per_formula_unit": 25.7, "static_permittivity_tensor": [[12.4, 0, 0], [0, 12.4, 0], [0, 0, 12.4]], "electronic_permittivity_tensor": [[3.87, 0, 0], [0, 3.87, 0], [0, 0, 3.87]], "born_charges_e": [{"site": "Gd", "mean": 3.8, "tensor": [[3.94, 0, 0], [0, 3.73, -0.25], [0, -0.25, 3.73]]}, {"site": "Al1", "mean": 3.04, "tensor": [[3.04, 0.17, 0.3], [0.3, 3.04, 0.17], [0.17, 0.3, 3.04]]}, {"site": "Al2", "mean": 2.73, "tensor": [[3.16, 0, 0], [0, 2.51, 0.13], [0, -0.13, 2.51]]}, {"site": "O", "mean": -2.14, "tensor": [[-2.15, -0.01, 0.03], [0.02, -2.07, 0.23], [0.05, 0.12, -2.2]]}], "infrared_active_frequencies_cm-1": [89, 123, 158, 199, 267, 307, 348, 368, 374, 419, 436, 448, 490, 530, 672, 699, 757], "permittivity_that_each_adds": [0.12, 1.08, 1.14, 0.53, 0.53, 0.71, 0.74, 0.6, 0.03, 1.04, 0.87, 0.11, 0.17, 0.09, 0.47, 0.23, 0.12], "other_optical_frequencies_cm-1": [97, 103, 104, 109, 123, 131, 135, 142, 162, 166, 174, 206, 228, 234, 234, 241, 247, 264, 268, 280, 290, 293, 303, 304, 308, 309, 311, 323, 339, 349, 350, 352, 353, 361, 366, 367, 376, 383, 384, 390, 399, 416, 417, 418, 423, 426, 427, 446, 450, 451, 487, 489, 493, 500, 509, 509, 513, 536, 536, 552, 568, 582, 620, 659, 671, 676, 684, 694, 697, 720, 723, 726, 730, 730, 748, 749, 760, 812, 820, 831], "highest_polar_longitudinal_frequency_cm-1": 817}, "structure": {"cell": {"a": 12.106}, "sites": [["Gd", "24c", 0.125, 0, 0.25], ["Al", "16a", 0, 0, 0], ["Al", "24d", 0.375, 0, 0.25], ["O", "96h", 0.0317, 0.049, 0.6483]], "relaxed_in": "r²SCAN", "starting_structure": "a calculated one from the Materials Project"}, "ground_state": {"method": "r²SCAN", "program": "dft", "energy_above_hull_meV_per_atom": 0, "magnetic_order": "antiferromagnetic", "kind_of_order_is_decided_in_this_method": false}, "notes_on_the_results": {"notes": ["Perturbation theory here doesn't take r²SCAN with spin, so the crystal was relaxed again in PBEsol. These results are for that crystal, and the structure that is given is the one from which it began. The new cell is 0.6% smaller, and its gap on the k-mesh is 3.71 eV.", "Of the 8.58 that the ions add to the mean permittivity, 1.14 comes from the vibration at 158 cm⁻¹ (kinetic energy 43% Al, 37% O and 20% Gd), 1.08 from that at 123 cm⁻¹ (87% Gd) and 1.04 from that at 419 cm⁻¹ (63% O and 36% Al). The lowest vibration that adds 0.1 or more is at 89 cm⁻¹ (91% Gd), and adds 0.12. The polar vibrations' mean frequency, weighted by what each adds and taken over inverse squares, is 216 cm⁻¹.", "The lowest optical vibration's kinetic energy is 91% Gd, and the highest one's 58% O and 42% Al.", "The structure's symmetry forbids piezoelectricity.", "The remaining notes are on the crystal's structure and ground state.", "The magnetic order is undecided, since the lowest states are too close to rank with confidence.", "The gap depends on the order: in r²SCAN and on the same k-points, another state, with a net moment of 7.0 μB per formula unit, has a gap that is 0.13 eV narrower."]}, "run_times": {"this_property": ["PBEsol single point, 2 runs (80 atoms, spin-polarised): 65 s (45 k-points) and 2.7 min (3×3×3 k-mesh) on 16 vCPUs (AMD EPYC).", "PBEsol relaxation (80 atoms, 3×3×3 k-mesh, spin-polarised, 6 steps): 10 min on 16 vCPUs (AMD EPYC).", "PBEsol single point with band energies, 2 runs (80 atoms, 45 k-points, spin-polarised): 2.9 min (bands at 16 k-points) and 13 min (bands at 30 k-points) on 16 vCPUs (AMD EPYC).", "PBEsol DFPT Γ-point phonons, permittivity and Born charges with their ground state (80 atoms, 16 k-points, 16-point k-mesh for the field's response in a reduced basis, spin-polarised): 2.4 h on 32 vCPUs (AMD EPYC).", "Together these used 86 vCPU-hours."]}}